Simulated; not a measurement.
{"formula": "Ca2CoCuN", "space_group": "P4/mmm", "property": "Bader charges", "method": {"name": "r²SCAN, with Bader's analysis of the density", "program": "our DFT code", "known_error": "In our tests on over 100 crystals, our DFT code's and VASP's mean charges of an element differed by 0.01 e in the median, and by about 0.3 e at most, in perchlorates, where our DFT code's match a calculation with all the electrons."}, "notes": ["A Bader charge is not an oxidation state: in a salt it's usually smaller, and in an alloy it also counts how the atoms share the space.", "Our own script averages the atoms' charges, and gives any maximum of the density on a bond between two like atoms of a non-metal or metalloid to those atoms.", "Electrons between the atoms, as in an electride, count as an atom's unless the density has a maximum there.", "The remaining notes are on the crystal's structure and ground state.", "r²SCAN can give a metal moments that are too large, or that the real one lacks, and can choose the wrong order.", "r²SCAN puts the magnetic metals Cr, Fe and Co too low in energy beside many of their compounds, so this crystal's energy above the hull may be too high."], "values": {"mean_charges_e": {"Ca": 1.35, "Co": 0.01, "Cu": -1.13, "N": -1.57}, "mean_basin_volumes_Å3": {"Ca": 13.6, "Co": 18.6, "Cu": 28.1, "N": 13.6}}, "structure": {"cell": {"a": 4.977, "c": 3.526}, "sites": [["Ca", "2e", 0, 0.5, 0.5], ["Co", "1a", 0, 0, 0], ["Cu", "1c", 0.5, 0.5, 0], ["N", "1b", 0, 0, 0.5]], "relaxed_in": "r²SCAN", "starting_structure": "a calculated one from the Alexandria database"}, "ground_state": {"method": "r²SCAN", "program": "our DFT code", "energy_above_hull_meV_per_atom": 138, "magnetic_order": "antiferromagnetic"}, "run_times": {"this_property": ["Our DFT code, r²SCAN single point with Bader charges (10 atoms, 512 k-points, spin-polarised): 39 s on 16 vCPUs (AMD EPYC)."]}}